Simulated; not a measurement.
{"formula": "Pd5Zn2Sb", "space_group": "Fmm2", "property": "Mössbauer parameters", "of": {"nucleus": "121Sb"}, "method": {"name": "r²SCAN", "program": "dft", "known_error": "In our tests its isomer shifts missed 16 measured ones by 0.5 mm/s on average, and its quadrupole couplings missed 83 measured ones of various elements, three of them Sb's, by 10% in the median."}, "notes": ["The parameters are for atoms at rest. Velocities are for the γ ray of 37.13 keV. The coupling is eQVzz, for the ground level's tabulated quadrupole moment Q of −543 mb (Stone, IAEA, INDC(NDS)-0833, 2021).", "The isomer shift is against InSb, from the density at the nucleus by a straight line that is fitted to the measured shifts of 16 sites. In our tests that line put InSb itself at +0.47 mm/s, and not at zero. How well it ranks similar crystals hasn't been tested.", "Spin–orbit coupling is left out, which can move the gradients at and beside Sb. In our tests it moved some heavy elements' by next to nothing, and Bi's in Bi₂Se₃ by over half.", "Where the asymmetry is near 1, the signs and Vzz's axis say little."], "caution": "Some of these results are doubtful; see the notes after them.", "values": {"sites": {"Sb": {"isomer_shift_mm_per_s": 1.38, "quadrupole_coupling_mm_per_s": -0.45, "Vzz_1e21_V_per_m2": 1.02, "asymmetry": 0.91, "Vzz_axis": "along b"}}}, "structure": {"cell": {"a": 5.662, "b": 9.204, "c": 9.407}, "sites": [["Pd", "4a", 0, 0, 0], ["Pd", "8b", 0.25, 0.25, 0.0621], ["Pd", "8d", 0.2421, 0, 0.2548], ["Zn", "8c", 0, 0.2376, 0.8072], ["Sb", "4a", 0, 0, 0.5078]], "relaxed_in": "r²SCAN", "starting_structure": "a calculated one from the Alexandria database"}, "ground_state": {"method": "r²SCAN", "program": "dft", "energy_above_hull_meV_per_atom": 107, "magnetic_order": "none"}, "notes_on_the_results": {"notes": ["At Sb, a coarser mesh of k-points changes the quadrupole coupling by 0.03 mm/s.", "By Löwdin's projections, Sb's valence shell holds 1.58 s and 3.34 p electrons, of which the p orbital along the axis of Vzz holds 1.13 electrons, and the two across it 1.10 each on average. These counts move charge from anions to cations, so they compare only between sites with like neighbours, and to about 0.03 electron. In our tests an imbalance of under 0.2 electron followed the gradient poorly. In a few test crystals an s electron was worth about −19 mm/s of shift, and a p electron +1.", "The remaining notes are on the crystal's structure and ground state.", "The crystal's relaxation began in space group Cm with 8 atoms in the primitive cell, and ended within 0.03 Å of the higher symmetry of space group Fmm2."]}, "run_times": {"this_property": ["r²SCAN single point with electric field gradients, 2 runs (8 atoms): 60 s (1,536 k-points) and 86 s (15×15×15 k-mesh) on 16 vCPUs (Intel Xeon).", "r²SCAN single point (8 atoms, 9×9×9 k-mesh): 23 s on 16 vCPUs (AMD EPYC).", "Together these used 45 vCPU-minutes."]}}